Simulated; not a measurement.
{"material": "amorphous Si₈₂N₁₂O₆ at 2.374 g/cm³", "family": "covalent amorphous films", "design": {"base": "Si", "second": "O", "second_percent": 6, "third": "N", "third_percent": 12, "fourth": null, "fourth_percent": 0, "packing": 97}, "nominal_atomic_percent": {"N": 12.0, "O": 6.0, "Si": 82.0}, "method": "One cell of this glass, which learned potentials quenched from the melt and DFT then relaxed. One cell's values scatter about the glass's. Springs hindered gas molecules from forming while it was hot, and where there is Si they also hinder any O from bonding to C or H. The density is an input. So fast a quench leaves far more dangling bonds than a real film has, and the composition may really crystallise or unmix. VASP then calculated the cells in r²SCAN+rVV10 at one k-point, without spin. A cell counts as relaxed if no force is over 0.15 eV/Å. A learned potential proposes how the ions follow a strain or a field, and directions in which it slides are pinned. That can leave one cell's modulus a fifth too high. The moduli are Voigt's averages, an upper bound. Neighbours are counted within 0.4 Å of the sum of their covalent radii but not across four-membered rings, and their means are over the atoms other than hydrogen. The mean bond length averages each kind of bond's median, and leaves out bonds to hydrogen. The formation energy is from the elements' crystals and molecules, whose runs had their own cutoff and k-meshes, with no correction. The electrons' responses are plain r²SCAN's. The spectrum is of independent electrons on a finer mesh, with the empty bands raised by HSE06's shift. The index is at 633 nm, from ε∞ in a finite field, with that spectrum's dispersion. A defect's absorption can pull a cell's index below √ε∞.", "check_against_measurements": {"summary": "Against measurements on deposited films, at their measured densities, this method's mean error, and its root-mean-square error in a change, were: Young's modulus 15% high and 31% (9 cases, and 4 with no value); index 31% high and 76% (10 cases, and 7 with no value); dielectric constant κ 4% low and 23% (13 cases, and 1 with no value). Over amorphous materials of all sorts, they were 1% high and 2% for 50 bond lengths, and 1% high and 13% for 53 coordination numbers. The index did no better than predicting no change. No formation energy or thermal conductivity was compared.", "properties": {"Young's modulus": {"bar": "missed, with an error in a change of 31%, against a bar of 22% and 143% for predicting no change", "least_change_taken_as_resolved": "37%"}, "dielectric constant κ": {"bar": "missed, with an error in a change of 23%, against a bar of 15% and 40% for predicting no change", "least_change_taken_as_resolved": "27%"}, "mean bond length": {"bar": "missed, with an error in a change of 2.7% among films, against a bar of 2% and 22% for predicting no change", "least_change_taken_as_resolved": "4%"}, "mean coordination number": {"bar": "missed, with an error in a change of 13% (15% among films), against a bar of 10% and 69% for predicting no change", "least_change_taken_as_resolved": "17%"}}, "failed": {"refractive index": "an error in a change of 76%, against a bar of 3.5% and 18% for predicting no change"}}, "atoms_in_the_cell": {"N": 12, "O": 6, "Si": 82}, "density_g_per_cm3": 2.374, "youngs_modulus_gpa": 123.612, "mean_coordination": 3.76, "mean_bond_length_angstrom": 2.216, "formation_energy_ev_per_atom": -0.235, "pressure_gpa": -2.094, "bulk_modulus_gpa": 79.824, "shear_modulus_gpa": 49.767, "hse06_gap_between_levels_at_gamma_ev": 0.397, "failures": ["It gave no response to a field. Its gap in r²SCAN is under 0.25 eV, which is too narrow for a finite field."], "structure_from_the_learned_potential": {"cubic_cell_side_angstrom": 12.154, "positions_angstrom": {"N": [[2.847, 1.685, 8.414], [1.692, 9.405, 9.378], [6.366, 10.551, 6.469], [0.024, 8.196, 11.484], [8.117, 0.3, 7.902], [3.1, 0.794, 5.692], [6.103, 11.066, 9.19], [4.336, 8.719, 9.062], [5.461, 0.955, 7.15], [1.002, 11.806, 8.055], [2.088, 9.48, 6.476], [3.593, 11.213, 8.093]], "O": [[1.676, 10.259, 11.954], [3.293, 12.061, 0.879], [2.176, 0.271, 10.625], [4.086, 10.697, 10.88], [2.674, 6.2, 4.491], [11.623, 10.656, 10.504]], "Si": [[4.156, 0.406, 4.297], [8.58, 0.032, 11.37], [4.071, 6.989, 4.885], [7.41, 11.546, 1.213], [1.588, 5.141, 3.897], [6.992, 8.944, 6.91], [1.64, 5.094, 0.401], [8.878, 5.543, 1.695], [11.526, 4.284, 7.081], [3.138, 6.868, 11.74], [5.044, 6.327, 2.858], [11.263, 6.979, 10.596], [8.41, 2.158, 5.358], [1.53, 1.555, 5.308], [5.336, 10.622, 5.035], [7.706, 7.87, 4.851], [7.284, 5.989, 3.482], [6.788, 6.923, 10.276], [7.507, 3.567, 9.083], [9.15, 8.162, 1.156], [12.104, 7.795, 4.192], [11.538, 8.184, 1.006], [9.532, 1.167, 3.466], [8.025, 4.452, 5.147], [10.008, 7.478, 5.144], [2.46, 9.628, 2.939], [11.841, 1.959, 10.067], [5.09, 5.662, 11.191], [5.911, 9.451, 1.288], [1.833, 6.57, 7.994], [10.741, 4.72, 2.96], [3.037, 4.732, 7.335], [8.656, 1.951, 7.677], [10.977, 8.596, 6.926], [0.023, 0.385, 6.773], [3.328, 9.283, 5.18], [6.555, 4.35, 6.942], [1.205, 1.63, 2.879], [8.627, 5.587, 9.717], [1.291, 3.904, 10.472], [6.118, 2.223, 6.048], [10.962, 2.17, 7.907], [7.727, 3.352, 0.968], [10.707, 10.84, 6.099], [0.229, 6.189, 2.134], [4.537, 10.434, 9.319], [8.49, 2.366, 11.139], [0.145, 5.444, 9.089], [4.559, 3.967, 2.484], [3.909, 8.14, 1.499], [5.558, 2.19, 3.754], [1.003, 8.084, 6.367], [5.267, 3.507, 10.205], [4.913, 5.988, 6.861], [5.557, 3.823, 0.383], [1.568, 0.842, 9.227], [8.719, 10.081, 2.516], [0.69, 9.639, 10.788], [10.445, 11.083, 3.737], [8.583, 9.337, 8.586], [7.361, 8.67, 11.758], [9.495, 11.383, 8.042], [3.75, 0.655, 7.332], [6.526, 11.82, 7.664], [3.211, 3.252, 9.122], [2.313, 3.657, 2.207], [2.834, 11.373, 11.646], [7.404, 1.46, 2.394], [2.737, 11.937, 2.449], [10.219, 5.164, 5.291], [6.699, 9.484, 3.495], [2.04, 10.419, 7.944], [5.586, 7.695, 8.367], [9.986, 5.305, 11.677], [9.912, 7.5, 8.804], [10.613, 2.968, 11.924], [10.657, 11.934, 10.143], [0.084, 9.636, 2.785], [7.428, 10.514, 10.227], [11.114, 2.469, 2.216], [2.81, 8.011, 9.546], [1.366, 3.857, 5.894]]}}, "structure_relaxed_by_dft": {"cubic_cell_side_angstrom": 12.154, "positions_angstrom": {"N": [[2.83, 1.704, 8.411], [1.711, 9.404, 9.388], [6.393, 10.566, 6.456], [0.018, 8.201, 11.481], [8.139, 0.286, 7.894], [3.108, 0.834, 5.694], [6.108, 11.078, 9.191], [4.355, 8.721, 9.057], [5.453, 0.957, 7.162], [1.006, 11.82, 8.087], [2.115, 9.505, 6.494], [3.594, 11.229, 8.113]], "O": [[1.673, 10.284, 11.959], [3.337, 12.064, 0.893], [2.237, 0.302, 10.654], [4.093, 10.668, 10.888], [2.68, 6.252, 4.467], [11.633, 10.653, 10.49]], "Si": [[4.172, 0.434, 4.296], [8.567, 0.045, 11.378], [4.069, 7.042, 4.866], [7.41, 11.561, 1.225], [1.386, 5.421, 3.938], [7.022, 8.953, 6.897], [1.666, 5.045, 0.286], [8.852, 5.568, 1.688], [11.506, 4.271, 7.089], [3.149, 6.864, 11.715], [5.049, 6.373, 2.836], [11.269, 6.977, 10.587], [8.405, 2.113, 5.387], [1.539, 1.604, 5.317], [5.348, 10.638, 5.033], [7.733, 7.826, 4.842], [7.275, 5.925, 3.481], [6.816, 6.934, 10.268], [7.512, 3.566, 9.063], [9.104, 8.143, 1.181], [0.048, 7.667, 4.302], [11.496, 8.149, 0.997], [9.506, 1.109, 3.486], [7.989, 4.382, 5.119], [10.041, 7.445, 5.135], [2.465, 9.651, 2.934], [11.822, 1.932, 10.101], [5.133, 5.681, 11.207], [5.908, 9.455, 1.282], [1.868, 6.572, 8.01], [10.717, 4.674, 2.963], [3.048, 4.751, 7.278], [8.681, 1.952, 7.688], [11.002, 8.54, 6.952], [0.045, 0.398, 6.793], [3.338, 9.328, 5.181], [6.556, 4.361, 6.933], [1.202, 1.677, 2.905], [8.644, 5.568, 9.729], [1.26, 3.887, 10.379], [6.116, 2.207, 6.031], [10.964, 2.158, 7.952], [7.753, 3.328, 0.971], [10.751, 10.815, 6.118], [0.113, 6.033, 1.794], [4.547, 10.437, 9.32], [8.504, 2.362, 11.105], [0.13, 5.466, 9.038], [4.484, 4.014, 2.504], [3.919, 8.143, 1.488], [5.534, 2.245, 3.743], [1.053, 8.091, 6.43], [5.273, 3.507, 10.209], [4.93, 6.016, 6.824], [5.559, 3.846, 0.398], [1.58, 0.853, 9.27], [8.657, 10.067, 2.547], [0.703, 9.638, 10.791], [10.435, 10.989, 3.766], [8.58, 9.335, 8.601], [7.354, 8.672, 11.759], [9.507, 11.35, 8.015], [3.742, 0.662, 7.337], [6.534, 11.83, 7.663], [3.227, 3.275, 9.078], [2.199, 3.792, 2.267], [2.861, 11.372, 11.663], [7.366, 1.472, 2.39], [2.76, 11.969, 2.458], [10.172, 5.127, 5.297], [6.659, 9.412, 3.509], [2.049, 10.436, 7.964], [5.608, 7.702, 8.348], [10.021, 5.307, 11.695], [9.889, 7.499, 8.825], [10.613, 2.938, 11.99], [10.63, 11.889, 10.106], [0.112, 9.502, 2.813], [7.431, 10.509, 10.227], [11.11, 2.432, 2.275], [2.832, 8.016, 9.557], [1.35, 3.925, 5.853]]}}, "run_times": ["melt and quenches on learned NEPs in LAMMPS, and an anneal on PET-MAD-S 1.6, 6 runs (100 atoms): 4,284 to 5,657 s each on 4 vCPUs (AMD EPYC).", "r²SCAN+rVV10 relaxation in VASP, 6 runs (100 atoms): 485 to 2,150 s each on 16 vCPUs (AMD EPYC).", "r²SCAN response to a field in VASP, 2 runs (100 atoms): 1,796 to 2,645 s each on 16 vCPUs (AMD EPYC, Intel Xeon).", "r²SCAN+rVV10 force constants in VASP, 2 runs (100 atoms): 758 to 981 s each on 16 vCPUs (AMD EPYC, Intel Xeon).", "r²SCAN+rVV10 elastic constants in VASP, 6 runs (100 atoms): 976 to 1,492 s each on 16 vCPUs (AMD EPYC, Intel Xeon).", "HSE06 levels in VASP, 4 runs (100 atoms): 120 to 291 s each on 16 vCPUs (AMD EPYC).", "r²SCAN optical spectrum in VASP, 4 runs (100 atoms): 714 to 886 s each on 16 vCPUs (AMD EPYC).", "r²SCAN response to a field in VASP, with no result, 2 runs: 98 to 108 s each on 16 vCPUs (AMD EPYC)."]}